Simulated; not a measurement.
{"formula": "TiMnCo2Pt2Al2", "space_group": "P-4m2", "property": "magnetocrystalline anisotropy and orbital moments", "method": {"name": "r²SCAN with spin–orbit coupling, in the projected form, by second variation, summed by tetrahedra, without the spins' canting", "program": "dft", "known_error": "On 20 ferromagnetic metals in our tests, given their measured structures and orders, it had the measured easy direction for 16 and the anisotropy constant within a factor of two for 10, but another order can reverse its sign. r²SCAN has no unique form for spins that can tilt. On 60 random magnets with small cells, in the DFT code but with smearing, older PAW data and coarser k-meshes, the spin–orbit part in its multicollinear form, which we trust less, differed from the projected form's by a median of 21%, and had the other sign for 6."}, "notes": ["With so heavy an element, second variation can be a third off a self-consistent result.", "The anisotropy is for 0 K, and includes the dipolar energy. We haven't tested the orbital moments against measurements.", "An element's sites are numbered as they come in the structure.", "The remaining notes are on the crystal's structure and ground state.", "r²SCAN can give a metal moments that are too large, or that the real one lacks, and can choose the wrong order."], "structure": {"cell": {"a": 4.274, "c": 5.985}, "sites": [["Ti", "1a", 0, 0, 0], ["Mn", "1c", 0.5, 0.5, 0.5], ["Co", "2g", 0, 0.5, 0.2528], ["Pt", "2g", 0, 0.5, 0.7556], ["Al", "1b", 0.5, 0.5, 0], ["Al", "1d", 0, 0, 0.5]], "relaxed_in": "r²SCAN", "starting_structure": "a calculated one from the Open Quantum Materials Database"}, "values": {"anisotropy_constant_MJ_per_m3": -5.03, "anisotropy_energy_meV_per_magnetic_atom": -1.1, "easy_plane_at_right_angles_to": "c", "direction_is_clear_of_the_k_point_error": true, "field_that_turns_it_out_of_the_plane_T": 17, "spin_magnetisation_T": 0.75, "orbital_moments_μB": {"spins along c": {"Ti": -0.027, "Mn": 0.031, "Co": 0.032, "Pt": 0.029, "Al1": -0.003, "Al2": -0.003}, "spins along a": {"Ti": -0.052, "Mn": 0.037, "Co": 0.028, "Pt": 0.025, "Al1": -0.005, "Al2": -0.004}}}, "ground_state": {"method": "r²SCAN", "program": "dft", "energy_above_hull_meV_per_atom": 0, "magnetic_order": "ferromagnetic"}, "notes_on_the_results": {"notes": ["Spin–orbit coupling is added to the collinear state by second variation. In r²SCAN the spin moments within atomic spheres are Ti −0.10, Mn 3.77, Co 1.59, Pt 0.22, Al2 −0.03 μB. The magnetic atoms are taken to be those of Mn and Co.", "The spins lie in the plane at right angles to c. Along c they cost 1.15 meV per magnetic atom more, so K = −5.03 MJ/m³, to within about 0.22 from the k-points and how they are summed.", "In meV per magnetic atom, the energy along a less that along c is made of −1.15 from spin–orbit coupling in second variation with smearing, +0.02 from removing the smearing and −0.01 from the dipolar fields between the atoms (without a sample's shape). Half the change in each element's spin–orbit energy is Ti +0.04, Mn −0.01, Co −0.10, Pt −0.99, Al +0.00. That splits what two elements cause together equally between them, and would add up to the first part if second order were exact.", "Orbital moments are means over a site's atoms, projected on orthogonalised (Löwdin) atomic orbitals, in second variation, and positive where parallel to the atom's spin.", "As a magnet it has no easy axis, and so no magnetic hardness.", "The dipolar part is summed over the spin density of the run without spin–orbit coupling. It leaves out each atom's field on itself, taking an atom to be all the points that lie nearest to it.", "In its projected form, r²SCAN sees the spin density only along the direction that is being tested, so a tilt of the spins away from that direction has no exchange field. Symmetry lets the spins cant when they lie along some of these directions. The projected form leaves out the energy of that canting, which can exceed the whole anisotropy, and reverse its sign.", "The finest k-mesh has 3,456 points. The directions' energies are summed on it by tetrahedra, which have no smearing but converge more slowly with the k-mesh. The density, the spin and orbital moments and the elements' shares have a Gaussian smearing of 0.1 eV. The PAW data and the cutoff, of 627 eV, are the defaults of the DFT code."]}, "run_times": {"this_property": ["r²SCAN single point (8 atoms, 432 k-points, spin-polarised): 91 s on 4 vCPUs (Intel Xeon).", "NumPy and SciPy, dipolar sum over the spin density: 10 s on 4 vCPUs (Intel Xeon).", "r²SCAN single point with force-theorem magnetic anisotropy, continued from the converged state (8 atoms, 432 k-points, 3,456-point k-mesh for the non-self-consistent bands, spin-polarised): 11 min on 4 vCPUs (Intel Xeon).", "Together these used 51 vCPU-minutes."]}}